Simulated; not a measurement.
{"formula": "NiCO3", "space_group": "R-3c", "property": "relaxed structure and ground state", "method": {"name": "HSEsol", "program": "dft", "in_general": "The crystal is relaxed with density functional theory in a plane-wave PAW code, using HSEsol, a hybrid of PBEsol with a quarter of exact exchange at short range, with spin. DFT starts from a learned potential's guess (PET-MAD or PET-OMat) where that lies near the starting structure, and from the starting structure too where the guess goes far. A few collinear magnetic orders are tried wherever a moment survives, and the relaxation keeps the starting symmetry unless such an order lowers it. All this is at 0 K, for perfectly ordered crystals, without zero-point energy, spin–orbit coupling, a Hubbard U or long-range dispersion forces. Here r²SCAN relaxes each crystal first and searches its magnetic orders. HSEsol then relaxes it again on a coarser k-mesh, and its energy is corrected to the usual mesh by the change that r²SCAN shows between the two. In HSE06, where we tested it, that leaves an error of about 2 meV per atom in an insulator, and up to 20 in a metal. Where both functionals give a crystal no moments and a gap of over 0.15 eV, and r²SCAN shows that the coarser mesh displaces its structure, that is corrected in the same way.", "caveats": ["Elemental Ni's magnetic order and energy are in doubt, since its d orbitals have several states. In our tests in HSE06, a ferromagnet of lower symmetry lay 0.05 eV per atom below the cubic one that was compared.", "HSEsol keeps HSE06's screening length, which HSE06's authors chose partly by its agreement with 13 solids' measured band gaps, and this crystal may have been among them."]}, "notes": ["Elemental Ni's magnetic order and energy are in doubt, since its d orbitals have several states. In our tests in HSE06, a ferromagnet of lower symmetry lay 0.05 eV per atom below the cubic one that was compared."], "values": {"volume_Å3_per_atom": 8.7, "density_g_per_cm3": 4.53, "formation_energy_eV_per_atom": -1.57, "band_gap_eV": 5.25, "least_direct_gap_eV": 5.27, "magnetic_order": "antiferromagnetic", "net_spin_moment_μB_per_formula_unit": 0.0, "largest_atomic_spin_moment_μB": 1.72}, "structure": {"cell": {"a": 4.557, "c": 14.514}, "sites": [["Ni", "6b", 0, 0, 0], ["C", "6a", 0, 0, 0.25], ["O", "18e", 0.2797, 0, 0.25]], "relaxed_in": "HSEsol", "starting_structure": "a measured one from the Crystallography Open Database", "before_relaxation": {"space_group": "R-3c", "cell": {"a": 4.612, "c": 14.735}, "sites": [["Ni", "6b", 0, 0, 0], ["C", "6a", 0, 0, 0.25], ["O", "18e", 0.2799, 0, 0.25]]}}, "measured": ["Measured at an unlisted temperature: a = 4.612 Å and c = 14.735 Å (Pertlik, Acta Crystallographica C, 1986; COD 9007712). The relaxed volume is 3.8% smaller. In the measured cell, the relaxed fractional coordinates put every atom within 0.01 Å of its measured place."], "notes_on_the_results": {"notes": ["Relaxed NiCO₃: space group R-3c, 10 atoms in the primitive cell, 8.70 Å³ per atom, 4.53 g/cm³", "Neighbours: Ni has 6 O at 2.05 Å [NiO₆ octahedron]. C has 3 O at 1.27 Å. O has 1 C at 1.27 Å and 2 Ni at 2.05 Å. The shortest Ni–Ni distance is 3.57 Å.", "Formation energy: −1.570 eV per atom, from ferromagnetic fcc Ni (space group Fm-3m), graphite (space group P6_3/mmc) and O₂ molecules.", "Magnetism: antiferromagnetic, with no net moment. Spins are opposed in all of the Ni–Ni pairs at 3.57 Å and in none at 4.56 Å. The spins form alternating (001) layers, 2.4 Å apart. The moments within atomic spheres, whose radii are about 0.4 of each atom's shortest bond and so grow with it, are Ni ±1.72 μB. r²SCAN searched the magnetic orders from seven collinear starts, and its best with opposed spins was then relaxed in HSEsol, as were parallel spins. In HSEsol it lies 2.0 meV per Ni below them. In r²SCAN itself, the best order with opposed spins lies 8.9 meV per Ni below parallel spins.", "r²SCAN had relaxed the crystal to 8.92 Å³ per atom.", "Band gap (HSEsol): 5.25 eV, indirect, from the zone-boundary point k = (0, 0.5, 1) to a point near k = (0.07, 0.36, 0.44). The least direct gap is 5.27 eV, at the zone-boundary point k = (0, 0.5, 1). On this structure r²SCAN's gap is 3.06 eV, from a point near k = (0.16, 0.22, 1) to a point near k = (0.07, 0.36, 0.44), and its least direct gap is 3.09 eV. Here k is in the reciprocal axes of the conventional cell."]}, "run_times": {"this_calculation": ["r²SCAN single point, 16 runs: from 5 s (10 atoms, 100 k-points, spin-polarised) to 17 s (20 atoms, 64 k-points, spin-polarised, light settings) on 4 vCPUs, summing to 2.5 min.", "r²SCAN relaxation (10 atoms, 100 k-points, spin-polarised, 6 steps): 13 s on 4 vCPUs (AMD EPYC).", "HSEsol single point, 4 runs (10 atoms, 50 k-points, spin-polarised): 16 to 24 s each on 16 vCPUs, summing to 79 s.", "PBEsol+U single point, 2 runs (10 atoms, 25 k-points, spin-polarised): 5 s each on 4 vCPUs (AMD EPYC).", "HSEsol relaxation, 2 runs (10 atoms, 50 k-points, spin-polarised, 4 steps): 47 to 58 s each on 16 vCPUs (AMD EPYC).", "r²SCAN single point with band energies, 2 runs (10 atoms, 448 k-points, spin-polarised): 8 s (bands at 104 k-points) and 10 s (bands at 141 k-points) on 16 vCPUs (Intel Xeon).", "HSEsol single point with band energies (10 atoms, 4×4×4 k-mesh, bands at 4 k-points, spin-polarised): 32 s on 16 vCPUs (AMD EPYC).", "Together these used 74 vCPU-minutes."]}}